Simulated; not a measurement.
{"material": "amorphous SiO₂/largely crystalline HfO₂ with an oxide layer of 50% Ce and 50% Ge", "family": "dipole layers between amorphous silica and largely crystalline hafnia", "design": {"dopant": "Ge", "codopant": "Ce", "share": 50}, "added_cations_1e14_per_cm2": {"Ce": 3.63, "Ge": 3.63}, "method": "Learned potentials made this structure. NEP89 quenched the two films, and PET-MAD relaxed them, and then, with every mass set to 25 u, melted the middle of the stack at 5000 K, held it at 3200 K for 4.5 ps, cooled it to 1400 K in 9 ps and then to 100 K, and relaxed it. r²SCAN at 500 eV (PAW, Γ point, dipole correction) then relaxed it for up to 12 steps, towards 0.12 eV/Å. Atoms tagged 0 stayed where the potentials put them, and those tagged 2 moved as one body. The undoped stacks' and crystalline oxides' values were calculated beforehand in the DFT code, with the same PAW files. A threshold shift is the vacuum step of a blank, which is the same stack with a layer of HfO₂, less this stack's.", "check_against_measurements": "This method missed its check: for six elements, differences between mean shifts were 0.32 V off, where 0.25 was allowed and predicting no change gives 0.44. That supports a large change's direction, and not its size. The other quantities are unchecked. No measured shift was compared for Ce. No measured shift was compared for Ge.", "limits": "There is no silicon channel, gate metal or fixed charge, and the layer was put at the interface by hand. The potentials have no explicit long-range electrostatics. PET-MAD's energies favour large dipoles more than r²SCAN's do, so it probably exaggerates differences between layers. The slab's free faces can set its gap. The melt's height is fixed by an assumed volume for each oxide, which the added thickness mostly repeats.", "note": "This is one small glass. Its step scatters from glass to glass by 0.6 to 1.2 V, depending on the layer, so only the mean of many is a prediction. A state's shares are as the DFT code divides it among the atoms, and another division would give other shares.", "zero_of_the_shifts": "The blank only adds HfO₂ to HfO₂, which should shift nothing, yet its vacuum step lies 0.26 ± 0.05 V from that of the stack with no layer, for an unknown cause. So the zero of these shifts is unsure by about that much, and those from the blank were mostly more negative than the measured ones.", "threshold_shift_of_all_cells_V": {"mean": -0.392, "standard_error": 0.061, "cells": 122, "mean_from_the_stack_with_no_layer": -0.126}, "r2SCAN": {"vacuum_step_hafnia_less_silica_eV": -0.946, "slab_gap_eV": 0.888, "highest_filled_state_shares": {"Si": 0.0, "O": 0.95, "Hf": 0.04, "Ge": 0.0, "Ce": 0.01}, "lowest_empty_state_shares": {"Si": 0.0, "O": 0.04, "Hf": 0.0, "Ge": 0.0, "Ce": 0.96}, "threshold_shift_V": -0.528, "largest_force_left_eV_per_angstrom": 0.103, "dopants": {"Ce": {"effective_coordination_number": 4.07, "oxygen_bond_angstrom": 2.188, "share_of_its_oxygens_on_Si": 0.19, "share_of_its_oxygens_on_Hf": 0.56}, "Ge": {"effective_coordination_number": 3.97, "oxygen_bond_angstrom": 1.762, "share_of_its_oxygens_on_Si": 0.44, "share_of_its_oxygens_on_Hf": 0.38}}, "Si_O_Si_bridges": 42, "oxygens_on_one_Si": 13, "O_O_bonds": 0}, "structure_from_the_learned_potentials": {"cell_angstrom": [10.5, 10.5, 29.0], "elements": "Si Si O O O O O Si O O Si O O O Si O O O Si O O Si Si O O O O Si O O O O Si O Si O Si O Si O O O O O Si O Si Si Si O O Si Si O O O O O O Si O O O O O Si O Si Si O Si O O O O Hf O Hf Hf Hf O O O O O O Hf Hf Hf O O O Hf Hf Hf O O O O O Hf O O O O Hf Hf O O Hf O Hf O O O Hf Hf O O O Hf Hf O O Hf O Hf Hf O Hf O Hf O O O O O O O O O O O O O O Ge O O O O O O Ge O Ce Ce O Ge Ge O O Ce O O O O Ce", "tags": "000111010100000011001001000110110001111011011111100000000101101100010110222122122112112112122112112122221111222212121212121111222122111111112222111111111111111111111111", "positions_angstrom": [[7.484, 8.54, 6.022], [7.099, 0.85, 6.011], [1.597, 6.34, 5.68], [9.023, 1.305, 10.697], [3.555, 6.418, 11.682], [6.781, 2.48, 11.107], [4.735, 9.194, 8.689], [10.172, 3.918, 15.831], [6.748, 2.186, 5.144], [10.495, 5.517, 16.105], [2.865, 2.581, 6.147], [6.34, 3.605, 7.255], [8.898, 7.745, 6.069], [1.711, 3.65, 5.71], [1.023, 4.974, 6.322], [5.766, 0.5, 6.91], [6.003, 7.292, 11.442], [8.211, 7.745, 12.721], [5.43, 6.338, 5.786], [4.28, 2.982, 5.507], [7.467, 5.14, 11.89], [6.027, 9.98, 8.161], [9.657, 0.68, 7.841], [10.357, 3.059, 11.631], [5.428, 6.012, 7.401], [2.886, 7.628, 7.637], [1.308, 4.886, 7.924], [3.556, 4.831, 11.205], [0.134, 5.459, 10.232], [9.919, 5.189, 6.13], [6.724, 0.352, 9.393], [7.259, 10.349, 11.885], [6.574, 5.019, 8.038], [10.076, 2.051, 8.635], [5.82, 3.424, 5.714], [1.434, 2.94, 9.807], [7.449, 1.014, 10.727], [3.897, 8.694, 15.84], [4.732, 7.291, 12.469], [6.456, 7.503, 5.356], [5.164, 6.239, 16.665], [8.413, 6.928, 10.192], [7.07, 8.876, 7.57], [2.237, 9.01, 9.904], [6.479, 4.076, 11.09], [6.488, 4.681, 9.585], [7.548, 6.772, 11.576], [0.328, 1.318, 16.772], [0.658, 9.636, 9.937], [3.097, 2.569, 7.747], [2.08, 8.963, 5.551], [1.762, 10.338, 6.381], [2.645, 7.499, 6.032], [8.332, 1.097, 7.031], [2.472, 10.2, 7.825], [7.482, 9.965, 5.21], [10.321, 6.966, 8.08], [6.489, 8.7, 15.347], [4.007, 6.961, 5.343], [9.987, 6.849, 9.721], [6.183, 3.332, 17.871], [2.395, 1.121, 5.626], [9.929, 9.905, 8.875], [3.356, 4.619, 9.597], [0.201, 0.15, 6.71], [9.241, 6.435, 6.959], [7.943, 5.784, 7.65], [0.047, 2.046, 10.217], [3.154, 8.936, 8.559], [0.884, 0.609, 10.62], [2.273, 3.739, 8.716], [5.884, 4.93, 5.058], [5.662, 4.141, 21.925], [5.664, 7.641, 21.919], [8.19, 0.648, 22.12], [7.641, 10.189, 16.108], [8.187, 7.646, 22.116], [4.405, 0.641, 23.503], [3.723, 4.873, 16.499], [9.655, 4.144, 23.515], [2.935, 7.638, 22.11], [8.89, 8.848, 16.866], [1.818, 5.58, 20.372], [0.415, 0.654, 21.921], [2.594, 5.908, 15.244], [4.595, 5.407, 19.535], [4.407, 4.139, 23.508], [5.728, 0.793, 19.77], [3.002, 9.67, 17.472], [5.695, 2.393, 23.882], [8.342, 4.309, 19.076], [0.411, 4.141, 21.932], [9.656, 7.644, 23.504], [4.898, 1.979, 16.825], [3.11, 3.928, 19.547], [3.256, 2.387, 23.937], [9.74, 2.158, 19.247], [7.101, 2.269, 20.247], [0.447, 9.396, 23.866], [0.906, 7.989, 14.694], [1.824, 9.392, 22.398], [0.413, 7.64, 21.921], [2.939, 0.644, 22.112], [3.257, 9.389, 23.924], [6.892, 5.989, 20.386], [0.331, 0.449, 19.811], [6.212, 4.16, 19.766], [6.928, 7.675, 18.399], [8.506, 5.899, 23.936], [9.659, 0.645, 23.506], [5.666, 0.651, 21.923], [1.82, 2.391, 22.411], [9.317, 9.759, 19.619], [5.695, 9.392, 23.87], [8.507, 10.46, 14.318], [7.072, 5.894, 22.408], [8.122, 2.525, 17.95], [8.187, 4.144, 22.128], [0.584, 2.951, 16.89], [3.257, 5.894, 23.934], [5.543, 7.473, 19.716], [7.074, 9.396, 22.407], [1.649, 2.604, 20.24], [3.73, 8.135, 18.826], [8.828, 8.123, 18.629], [5.878, 0.853, 15.335], [4.404, 7.639, 23.498], [1.819, 5.888, 22.41], [8.508, 9.395, 23.934], [1.796, 7.213, 19.167], [0.446, 5.896, 23.882], [7.071, 2.395, 22.413], [3.351, 0.675, 16.081], [0.004, 3.303, 14.363], [1.6, 9.324, 20.09], [0.735, 0.737, 15.338], [3.427, 3.201, 17.732], [10.269, 6.744, 19.039], [8.673, 3.648, 16.376], [1.52, 7.968, 17.25], [8.508, 2.394, 23.942], [5.695, 5.893, 23.875], [0.447, 2.391, 23.885], [2.936, 4.14, 22.126], [2.324, 4.167, 12.008], [4.606, 2.671, 20.04], [0.647, 4.665, 11.742], [10.228, 9.673, 12.584], [0.129, 8.154, 10.523], [3.939, 8.673, 12.761], [0.545, 6.102, 12.738], [9.206, 1.061, 16.876], [6.8, 0.835, 17.833], [8.489, 9.494, 12.86], [5.172, 6.712, 13.921], [0.419, 1.296, 13.403], [1.447, 8.054, 12.76], [1.195, 0.449, 17.882], [5.24, 7.514, 15.517], [1.239, 6.761, 15.927], [4.978, 4.233, 11.671], [2.324, 5.499, 18.011], [4.205, 10.47, 14.241], [2.309, 0.238, 13.269], [4.261, 0.403, 18.433], [4.537, 3.372, 15.482], [6.298, 9.414, 20.261], [10.305, 4.303, 19.671]]}, "structure_after_r2SCAN": {"cell_angstrom": [10.5, 10.5, 29.0], "elements": "Si Si O O O O O Si O O Si O O O Si O O O Si O O Si Si O O O O Si O O O O Si O Si O Si O Si O O O O O Si O Si Si Si O O Si Si O O O O O O Si O O O O O Si O Si Si O Si O O O O Hf O Hf Hf Hf O O O O O O Hf Hf Hf O O O Hf Hf Hf O O O O O Hf O O O O Hf Hf O O Hf O Hf O O O Hf Hf O O O Hf Hf O O Hf O Hf Hf O Hf O Hf O O O O O O O O O O O O O O Ge O O O O O O Ge O Ce Ce O Ge Ge O O Ce O O O O Ce", "tags": "000111010100000011001001000110110001111011011111100000000101101100010110222122122112112112122112112122221111222212121212121111222122111111112222111111111111111111111111", "positions_angstrom": [[7.484, 8.54, 6.022], [7.099, 0.85, 6.011], [1.597, 6.34, 5.68], [9.034, 1.226, 10.668], [3.506, 6.285, 11.611], [6.809, 2.416, 11.08], [4.735, 9.194, 8.689], [9.989, 3.539, 15.916], [6.748, 2.186, 5.144], [10.278, 5.143, 16.185], [2.865, 2.581, 6.147], [6.34, 3.605, 7.255], [8.898, 7.745, 6.069], [1.711, 3.65, 5.71], [1.023, 4.974, 6.322], [5.766, 0.5, 6.91], [5.96, 7.197, 11.502], [8.217, 7.616, 12.707], [5.43, 6.338, 5.786], [4.28, 2.982, 5.507], [7.45, 5.052, 11.881], [6.027, 9.98, 8.161], [9.657, 0.68, 7.841], [10.321, 3.001, 11.609], [5.428, 6.012, 7.401], [2.886, 7.628, 7.637], [1.308, 4.886, 7.924], [3.547, 4.702, 11.181], [0.126, 5.43, 10.198], [9.919, 5.189, 6.13], [6.727, 0.318, 9.392], [7.302, 10.269, 11.866], [6.574, 5.019, 8.038], [10.076, 2.051, 8.635], [5.82, 3.424, 5.714], [1.416, 2.916, 9.805], [7.468, 0.945, 10.723], [3.661, 8.256, 15.864], [4.645, 7.104, 12.475], [6.456, 7.503, 5.356], [4.956, 5.768, 16.62], [8.386, 6.867, 10.187], [7.07, 8.876, 7.57], [2.219, 8.978, 9.892], [6.474, 4.0, 11.067], [6.469, 4.663, 9.582], [7.514, 6.675, 11.57], [0.181, 0.893, 16.768], [0.649, 9.598, 9.94], [3.097, 2.569, 7.747], [2.08, 8.963, 5.551], [1.762, 10.338, 6.381], [2.645, 7.499, 6.032], [8.332, 1.097, 7.031], [2.472, 10.2, 7.825], [7.482, 9.965, 5.21], [10.321, 6.966, 8.08], [6.254, 8.307, 15.473], [4.007, 6.961, 5.343], [9.962, 6.822, 9.716], [6.05, 2.866, 17.885], [2.395, 1.121, 5.626], [9.941, 9.894, 8.87], [3.354, 4.55, 9.577], [0.201, 0.15, 6.71], [9.241, 6.435, 6.959], [7.943, 5.784, 7.65], [0.035, 1.992, 10.22], [3.154, 8.936, 8.559], [0.882, 0.561, 10.652], [2.252, 3.711, 8.701], [5.884, 4.93, 5.058], [5.532, 3.637, 21.937], [5.534, 7.138, 21.931], [8.06, 0.144, 22.132], [7.501, 9.704, 16.215], [8.057, 7.142, 22.128], [4.275, 0.137, 23.515], [3.485, 4.434, 16.527], [9.525, 3.64, 23.526], [2.805, 7.134, 22.122], [8.756, 8.342, 16.927], [1.687, 5.088, 20.392], [0.285, 0.15, 21.933], [2.364, 5.494, 15.272], [4.467, 4.919, 19.53], [4.277, 3.635, 23.52], [5.612, 0.276, 19.799], [2.827, 9.207, 17.556], [5.565, 1.889, 23.894], [8.21, 3.82, 19.11], [0.281, 3.638, 21.944], [9.526, 7.14, 23.515], [4.697, 1.579, 16.938], [2.985, 3.445, 19.614], [3.126, 1.883, 23.949], [9.61, 1.676, 19.279], [6.975, 1.782, 20.253], [0.317, 8.892, 23.878], [0.726, 7.644, 14.75], [1.694, 8.888, 22.41], [0.283, 7.136, 21.933], [2.809, 0.14, 22.124], [3.127, 8.885, 23.936], [6.778, 5.506, 20.392], [0.178, -0.054, 19.82], [6.086, 3.679, 19.791], [6.751, 7.17, 18.382], [8.376, 5.395, 23.948], [9.529, 0.141, 23.518], [5.536, 0.148, 21.935], [1.69, 1.888, 22.423], [9.177, 9.244, 19.642], [5.565, 8.888, 23.882], [8.265, 10.072, 14.428], [6.942, 5.39, 22.42], [7.98, 2.03, 17.999], [8.057, 3.641, 22.14], [0.41, 2.537, 16.934], [3.127, 5.39, 23.946], [5.399, 6.98, 19.734], [6.944, 8.892, 22.418], [1.511, 2.115, 20.26], [3.58, 7.626, 18.853], [8.652, 7.593, 18.675], [5.756, 0.494, 15.462], [4.274, 7.135, 23.51], [1.689, 5.385, 22.422], [8.378, 8.891, 23.946], [1.64, 6.737, 19.218], [0.316, 5.392, 23.894], [6.941, 1.891, 22.425], [3.186, 0.228, 16.162], [-0.104, 3.03, 14.423], [1.478, 8.848, 20.049], [0.571, 0.427, 15.288], [3.222, 2.754, 17.784], [10.1, 6.223, 19.093], [8.503, 3.194, 16.42], [1.326, 7.523, 17.314], [8.378, 1.89, 23.954], [5.565, 5.389, 23.887], [0.317, 1.887, 23.897], [2.806, 3.636, 22.137], [2.312, 4.043, 11.991], [4.482, 2.178, 20.039], [0.653, 4.568, 11.654], [10.196, 9.586, 12.662], [0.1, 8.122, 10.539], [3.812, 8.451, 12.812], [0.508, 5.96, 12.702], [9.076, 0.594, 16.92], [6.697, 0.326, 17.928], [8.448, 9.359, 12.882], [5.008, 6.419, 13.896], [0.54, 1.211, 13.384], [1.314, 7.907, 12.847], [1.033, 0.003, 17.87], [5.015, 7.101, 15.544], [1.032, 6.372, 15.966], [4.964, 4.102, 11.65], [2.134, 5.038, 18.037], [4.153, 10.137, 14.383], [2.328, 0.121, 13.29], [4.122, -0.091, 18.491], [4.255, 2.891, 15.526], [6.191, 8.902, 20.278], [10.168, 3.82, 19.702]]}, "run_times": ["melt and quench of 2 cells with the learned potential PET-MAD, 64 runs (168 atoms): 2,917 to 5,629 s each on 4 vCPUs (AMD EPYC, Intel Xeon).", "r²SCAN relaxation, 128 runs (168 atoms): 474 to 12,619 s each on 16 vCPUs (AMD EPYC, Intel Xeon).", "HSE06 single point, 4 runs (168 atoms): 518 to 1,249 s each on 16 vCPUs (AMD EPYC, Intel Xeon)."]}